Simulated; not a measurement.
{"formula": "Al3O3(PO4)", "space_group": "R3m", "property": "surface energy and band edges", "of": {"face": "(1 0 -1 1)", "terminations": ["2 O, with 2 Al at 0.69 Å beneath it as cut", "O, with AlO at 0.39 Å beneath it as cut"]}, "method": {"name": "r²SCAN on a slab", "program": "dft"}, "notes": ["The cut breaks 16.7 Al–O (1.83 to 2.04 Å) bonds per nm², for the two new faces together.", "The slab's two sides differ, so its energy and stress are their means, and any pair of numbers is in the order of the terminations.", "The slab is bare and stoichiometric. A learned potential (PET-OMat) chose its cut.", "The remaining notes are on the crystal's structure and ground state.", "The gap in r²SCAN is typically 20 to 30% too narrow, by our tests."], "caution": "Some of these results are doubtful; see the notes after them.", "values": {"mean_surface_energy_J_per_m2": null, "ionisation_energy_eV": null, "electron_affinity_eV": null}, "structure": {"cell": {"a": 7.701, "c": 6.509}, "sites": [["Al", "9b", 0.1272, 0.8728, 0], ["P", "3a", 0, 0, 0.5832], ["O", "3a", 0, 0, 0.8266], ["O", "9b", 0.2063, 0.7937, 0.7723], ["O", "9b", 0.2245, 0.7755, 0.188]], "relaxed_in": "r²SCAN", "starting_structure": "a calculated one, made by putting other elements into a structure from the Materials Project or the Crystallography Open Database and relaxing it with the learned potential PET-OMat", "slab": {"atoms": 55, "thickness_A": 23.3, "surface_cell": {"a": 4.95, "b": 4.95, "gamma": 102.2}}}, "ground_state": {"method": "r²SCAN", "program": "dft", "energy_above_hull_meV_per_atom": 18, "magnetic_order": "none"}, "notes_on_the_results": {"notes": ["As cut, the slab has an electric field inside, from a polar cut or from charge that passes between its sides, and it wasn't relaxed. Another termination of this face needn't have one. Such a field tilts a slab's levels, and makes its energy depend on its thickness. So its figures are unreliable, and none is given as a value."], "on_the_method": {"known_error": "None applies, since it gives no value."}}, "run_times": {"this_property": ["The learned potential PET-OMat, first guess at the structure, which DFT may not use (11 atoms): 10 s on 4 vCPUs (Intel Xeon).", "The learned potential PET-OMat, screening and relaxations of candidate slabs, 5 runs (at most 128 atoms): from 2.7 min (1 face) to 7.8 min (13 faces) on 16 vCPUs, summing to 19 min.", "r²SCAN single point, 18 runs: from 19 s (55 atoms, 25 k-points, cell with vacuum) to 4.0 min (132 atoms, 45 k-points, cell with vacuum) on 16 vCPUs, summing to 23 min.", "r²SCAN single point, 10 runs: from 9 s (11 atoms, 130 k-points) to 2.1 min (11 atoms, 1,694 k-points) on 4 vCPUs, summing to 4.7 min.", "r²SCAN relaxation in a fixed cell, 2 runs (12 k-points, cell with vacuum): 11 s (33 atoms, 5 steps) and 30 s (55 atoms, 6 steps) on 16 vCPUs (Intel Xeon).", "r²SCAN single point with band energies (55 atoms, 20 k-points, bands at 29 k-points, cell with vacuum): 65 s on 16 vCPUs (Intel Xeon).", "r²SCAN single point with band energies, 2 runs (11 atoms, bands at 1 k-point): 4 s (54 k-points) and 5 s (80 k-points) on 4 vCPUs (Intel Xeon).", "HSE06 single point with band energies (11 atoms, 54 k-points, bands at 1 k-point): 7 s on 16 vCPUs (Intel Xeon).", "HSE06 single point (33 atoms, 6 k-points, cell with vacuum): 20 s on 16 vCPUs (Intel Xeon).", "Together these used 12 vCPU-hours.", "These runs were for 7 cuts of its faces together."]}}